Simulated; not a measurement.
{"formula": "Ca2Ni2P", "space_group": "C2/c", "property": "relaxed structure and formation energy", "method": {"name": "r²SCAN", "program": "dft", "known_error": "On compounds other than oxides and halides in our tests, it missed measured formation enthalpies by 0.06 eV per atom and volumes by 1.6% on average. Its competing phases and elements may have used any of our builds. Put on one zero, their energies agreed within 0.13 meV per atom in nine of ten, but about one magnetic run in fifty ended in another state."}, "notes": ["A learned potential took the relaxation's first steps, and DFT finished it. No distortion of lower symmetry was looked for, except any that an order of spins or orbitals brings, so the crystal may be unstable against one.", "The hull is built from a list of measured and predicted phases of these elements, in the same method. Most of those were relaxed by a learned potential and then loosely by DFT, which in a few left the potential's cell as it was.", "In our tests the cohesive energies of 22 transition metals missed by 0.4 eV per atom on average, and a compound carries its elements' errors in proportion.", "The states at the Fermi level are averaged over about 0.1 eV.", "The formation energy is relative to fcc Ca, ferromagnetic fcc Ni and black P (measured enthalpies usually start from red P or else from white P, which lies higher).", "Our list of phases has no other structure of this formula, so none was compared."], "structure": {"cell": {"a": 8.903, "b": 5.44, "c": 7.494, "beta": 100.33}, "sites": [["Ca", "8f", 0.1568, 0.1118, 0.1589], ["Ni", "8f", 0.1152, 0.3772, 0.5033], ["P", "4e", 0, 0.5907, 0.25]], "relaxed_in": "r²SCAN", "before_relaxation": {"source": "a calculated one from the Alexandria database", "space_group": "C2/c", "cell": {"a": 8.97, "b": 5.496, "c": 7.551, "beta": 100.24}, "sites": [["Ca", "8f", 0.1572, 0.1124, 0.1588], ["Ni", "8f", 0.116, 0.3746, 0.5034], ["P", "4e", 0, 0.5856, 0.25]]}}, "values": {"formation_energy_eV_per_atom": -0.587, "energy_above_hull_meV_per_atom": 127, "cohesive_energy_eV_per_atom": 3.96, "band_gap_eV": 0.0, "states_at_fermi_level_per_eV_per_atom": 0.5, "unenhanced_sommerfeld_coefficient_mJ_per_K2_per_mol_of_atoms": 1.19, "density_g_per_cm3": 4.25, "volume_Å3_per_atom": 17.85, "magnetic_order": "none", "dimensions_of_bonding": 3, "is_polar": false, "nearest_neighbours_Å": {"Ni–P": 2.28, "Ca–Ni": 2.85}, "neighbours": {"Ca": "6 Ni at 2.85 to 3.04 Å, 4 P at 3.01 to 3.52 Å and 5 Ca at 3.32 to 3.54 Å", "Ni": "2 P at 2.28 and 2.30 Å, 2 Ni at 2.44 and 2.78 Å and 6 Ca at 2.85 to 3.04 Å", "P": "4 Ni (2 at 2.28 and 2 at 2.30 Å) and 6 Ca (2 at 3.01, 2 at 3.09 and 2 at 3.29 Å)"}, "lowest_mixture_of_other_formulas": [{"formula": "Ca3P2", "space_group": "C2/m", "share_of_atoms": 0.5, "formation_energy_eV_per_atom": -1.334, "structure_is_from": "OQMD"}, {"formula": "Ca2Ni7", "space_group": "R-3m", "share_of_atoms": 0.45, "formation_energy_eV_per_atom": -0.105, "structure_is_from": "the Materials Project"}, {"formula": "Ni", "share_of_atoms": 0.05}], "energy_above_that_mixture_meV_per_atom": 127}, "notes_on_the_results": {"notes": ["Through its 4 P, Ca shares edges with 6 Ca, and corners with 16 Ca (Ca–P–Ca 71 to 178°). That count leaves out Ni.", "No lower state came from starting with parallel or opposed spins."]}, "run_times": {"relaxation_and_ground_state": ["The learned potential PET-OMat, first guess at the structure, which DFT may not use (10 atoms): 9 s on 4 vCPUs (AMD EPYC).", "r²SCAN single point, 2 runs (10 atoms): 15 s (192 k-points, light settings) and 26 s (63 k-points, spin-polarised) on 4 vCPUs (Intel Xeon).", "r²SCAN single point, 9 runs: from 5 s (10 atoms, 192 k-points, spin-polarised, light settings) to 26 s (20 atoms, 96 k-points, spin-polarised, light settings) on 16 vCPUs, summing to 1.9 min.", "r²SCAN relaxation (10 atoms, 196 k-points, 6 steps): 8 s on 16 vCPUs (AMD EPYC).", "r²SCAN single point with band energies (10 atoms, 288 k-points, bands at 356 k-points): 19 s on 16 vCPUs (Intel Xeon).", "Together these used 40 vCPU-minutes."]}}